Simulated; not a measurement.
{"formula": "RbFeSeS", "space_group": "C2/m", "property": "magnetic ground state among collinear orders", "method": {"name": "r²SCAN+rVV10", "program": "dft", "known_error": "On insulators without a U in our tests, it told rightly whether a magnet has a net moment or is an antiferromagnet in 124 of 135, missed measured ordered moments by 0.4 μB on average, and gave an order to 9 of 22 that really have none. Its competing phases and elements may have used any of our builds. Put on one zero, their energies agreed within 0.13 meV per atom in nine of ten, but about one magnetic run in fifty ended in another state."}, "notes": ["The moments are spins alone, and a site's is that within a sphere whose radius is about 0.4 of its atom's shortest bond.", "Without a U, the gap in r²SCAN+rVV10 of a compound with moments on an open d shell can be several times too narrow."], "caution": "Some of these results are doubtful; see the notes after them.", "structure": {"cell": {"a": 13.086, "b": 5.508, "c": 7.052, "beta": 120.5}, "sites": [["Rb", "4i", 0.1793, 0, 0.6625], ["Fe", "4g", 0, 0.2444, 0], ["Se", "4i", 0.4831, 0, 0.7189], ["S", "4i", 0.157, 0, 0.127]], "relaxed_in": "r²SCAN+rVV10", "starting_structure": "a calculated one from the Open Quantum Materials Database"}, "values": {"magnetic_order": "antiferromagnetic", "kind_of_order_is_decided_in_this_method": true, "net_moment_μB_per_formula_unit": 0.0, "site_moments_μB": {"Fe": [3.23, -3.23]}, "list_of_orders": [{"order": "spins opposed in all of the Fe–Fe pairs at 2.69 Å, all at 2.82 Å and all at 6.65 Å", "energy_meV_per_magnetic_atom": -520}, {"order": "the ground state's order (spins opposed in all of the Fe–Fe pairs at 2.69 Å, all at 2.82 Å and half at 6.65 Å)", "energy_meV_per_magnetic_atom": -518}, {"order": "spins opposed in all of the Fe–Fe pairs at 2.69 Å, all at 2.82 Å and none at 6.65 Å", "energy_meV_per_magnetic_atom": -510}, {"order": "spins opposed in all of the Fe–Fe pairs at 2.69 Å, none at 2.82 Å and half at 6.65 Å", "energy_meV_per_magnetic_atom": -187}, {"order": "parallel spins", "energy_meV_per_magnetic_atom": 0}]}, "ground_state": {"method": "r²SCAN+rVV10", "program": "dft", "energy_above_hull_meV_per_atom": 2}, "notes_on_the_results": {"notes": ["By their coarse meshes of k-points, the list's energies can be several meV off.", "The crystal's relaxation began in space group Immm with 8 atoms in the primitive cell, and didn't keep that symmetry.", "Spins are opposed in all of the Fe–Fe pairs at 2.69 Å and in all at 2.82 Å.", "This is the lowest state found from 22 collinear starts. The list's distances and energies, per Fe, are from rougher runs with fewer k-points, on one structure from earlier in the search, far from the final one. With the two compared states relaxed and with the full k-points, this state lies 507 meV per Fe below parallel spins. The order that is lowest in the list ends 1.9 meV per Fe above this one. The list leaves out further states, from −152 up. In the list, the state at 0 is a metal.", "Parallel spins stay a metal, where this order has a gap. They may have missed a filling of the orbitals that would give them one too, so the difference between the two may not be a coupling of the spins."]}}